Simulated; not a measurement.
{"series": "Hf0.5Zr0.5O2 with 2 Lu on cation sites and 1 anion vacancy, in a cell of 32 formula units, as a (001) film", "what_changes": "the strain", "about": "These values are gathered from the members' own records, and the series may have further members that aren't given here. A pair of members is compared in the methods that have both. The methods disagree on it if two put it in opposite orders, each by more than any stated margin, and it's otherwise too close to tell if one is within that margin. Signs are counted likewise. A percentage is null where the mean size is within the margin. Agreement between methods doesn't show that they're right.", "quantities": [{"quantity": "the monoclinic (P2₁/c) phase's energy over that of the polar phase in the film's named orientation, in meV per formula unit", "methods_and_checks": ["DFT, from structures that the learned potential PET-MAD proposed. Each semilocal functional has its own relaxations, and any other method is a single point on those of r²SCAN+rVV10. A film is a bulk cell, strained from its own composition's stress-free polar phase. This phase takes its lowest orientation on that plane in r²SCAN+rVV10, while the polar one that it's set against isn't turned. The other methods mostly keep that orientation, which needn't be their lowest. The nearest checks against measurements follow, for r²SCAN+rVV10. The tetragonal phase's energy over the monoclinic's at 0 K, against the heats of that change in hot HfO2 and ZrO2: 28% too high on 2 values (mark 30%); the change is 98% off. This missed our marks. Whether the dopants with which one lab found a high remanent polarisation (Y, La, Sr, Ba, Nd, Sm and Er) favour polar over monoclinic HfO2, at 6.25%, more than those with a low one (Al, Ga, In, Mg, Co and Ni): 42 of 42 pairs go the right way. This met our marks. The order within either group wasn't tested. Which way HfO2's phases move with more Y, Sr, Ba, Mg or Ce, against experiment: 5 of 6 go the right way. This met our marks. The wrong one is Mg's."], "members": [{"member": "-2%", "r²SCAN+rVV10": -22.2, "r²SCAN": -37.1, "PBEsol": -37.3, "LDA": -25.2, "HSE06": -43.0}, {"member": "0%", "r²SCAN+rVV10": -26.0, "r²SCAN": -39.6, "PBEsol": -42.0, "LDA": -31.6, "HSE06": -46.8}, {"member": "2%", "r²SCAN+rVV10": -64.8, "r²SCAN": -80.9, "PBEsol": -80.6, "LDA": -70.3, "HSE06": -88.6}], "agreement": {"margin": 2.0, "all methods": {"on_each_member's_sign": {"agree": 3, "disagree": 0}, "on_each_pair's_order": {"agree": 3, "disagree": 0}}, "r²SCAN against r²SCAN+rVV10": {"on_each_member's_sign": {"agree": 3, "disagree": 0}, "on_each_pair's_order": {"agree": 3, "disagree": 0}, "mean_difference": -14.9, "mean_absolute_difference_as_percent_of_the_mean_size": 39.5, "mean_absolute_difference_in_changes_between_members_as_percent_of_their_mean_size": 5.9}, "PBEsol against r²SCAN+rVV10": {"on_each_member's_sign": {"agree": 3, "disagree": 0}, "on_each_pair's_order": {"agree": 3, "disagree": 0}, "mean_difference": -15.6, "mean_absolute_difference_as_percent_of_the_mean_size": 41.5, "mean_absolute_difference_in_changes_between_members_as_percent_of_their_mean_size": 2.1}, "LDA against r²SCAN+rVV10": {"on_each_member's_sign": {"agree": 3, "disagree": 0}, "on_each_pair's_order": {"agree": 3, "disagree": 0}, "mean_difference": -4.7, "mean_absolute_difference_as_percent_of_the_mean_size": 12.5, "mean_absolute_difference_in_changes_between_members_as_percent_of_their_mean_size": 6.1}, "HSE06 against r²SCAN+rVV10": {"on_each_member's_sign": {"agree": 3, "disagree": 0}, "on_each_pair's_order": {"agree": 3, "disagree": 0}, "mean_difference": -21.8, "mean_absolute_difference_as_percent_of_the_mean_size": 57.9, "mean_absolute_difference_in_changes_between_members_as_percent_of_their_mean_size": 7.0}}}, {"quantity": "the tetragonal (P4₂/nmc) phase's energy over that of the polar phase in the film's named orientation, in meV per formula unit", "methods_and_checks": ["DFT, from structures that the learned potential PET-MAD proposed. Each semilocal functional has its own relaxations, and any other method is a single point on those of r²SCAN+rVV10. A film is a bulk cell, strained from its own composition's stress-free polar phase. This phase takes its lowest orientation on that plane in r²SCAN+rVV10, while the polar one that it's set against isn't turned. The other methods mostly keep that orientation, which needn't be their lowest. The nearest checks against measurements follow, for r²SCAN+rVV10. The tetragonal phase's energy over the monoclinic's at 0 K, against the heats of that change in hot HfO2 and ZrO2: 28% too high on 2 values (mark 30%); the change is 98% off. This missed our marks. Whether the dopants with which one lab found a high remanent polarisation (Y, La, Sr, Ba, Nd, Sm and Er) favour polar over monoclinic HfO2, at 6.25%, more than those with a low one (Al, Ga, In, Mg, Co and Ni): 42 of 42 pairs go the right way. This met our marks. The order within either group wasn't tested. Which way HfO2's phases move with more Y, Sr, Ba, Mg or Ce, against experiment: 5 of 6 go the right way. This met our marks. The wrong one is Mg's."], "members": [{"member": "-2%", "r²SCAN+rVV10": 14.3, "r²SCAN": 21.4, "PBEsol": 13.0, "LDA": -5.2, "HSE06": 14.4}, {"member": "0%", "note": "Its own record lists a doubt. The cell that is listed as tetragonal is so only on average. It has distorted with the cell's own period, and only 46% of the Hf and Zr that could have eight bonds keep them. An undistorted tetragonal phase would lie higher.", "r²SCAN+rVV10": 33.0, "r²SCAN": 34.6, "PBEsol": 31.8, "LDA": 23.5, "HSE06": 32.5}, {"member": "2%", "note": "Its own record lists a doubt. The cell that is listed as tetragonal is so only on average. It has distorted with the cell's own period, and only 0% of the Hf and Zr that could have eight bonds keep them. An undistorted tetragonal phase would lie higher. In r²SCAN, the tetragonal phase distorted past our own limits for counting it as that phase. In PBEsol, the tetragonal phase distorted past our own limits for counting it as that phase. In LDA, the tetragonal phase distorted past our own limits for counting it as that phase.", "r²SCAN+rVV10": -14.4, "HSE06": -40.5}], "agreement": {"margin": 2.0, "all methods": {"on_each_member's_sign": {"agree": 2, "disagree": 1}, "on_each_pair's_order": {"agree": 3, "disagree": 0}}, "HSE06 against r²SCAN+rVV10": {"on_each_member's_sign": {"agree": 3, "disagree": 0}, "on_each_pair's_order": {"agree": 3, "disagree": 0}, "mean_difference": -8.83, "mean_absolute_difference_as_percent_of_the_mean_size": 43.3, "mean_absolute_difference_in_changes_between_members_as_percent_of_their_mean_size": 55.3}, "r²SCAN against r²SCAN+rVV10": {"on_each_member's_sign": {"agree": 2, "disagree": 0}, "on_each_pair's_order": {"agree": 1, "disagree": 0}, "mean_difference": 4.35, "mean_absolute_difference_as_percent_of_the_mean_size": 18.4, "mean_absolute_difference_in_changes_between_members_as_percent_of_their_mean_size": 29.4}, "PBEsol against r²SCAN+rVV10": {"on_each_member's_sign": {"agree": 2, "disagree": 0}, "on_each_pair's_order": {"agree": 1, "disagree": 0}, "mean_difference": -1.25, "mean_absolute_difference_as_percent_of_the_mean_size": 5.3, "mean_absolute_difference_in_changes_between_members_as_percent_of_their_mean_size": 0.5}, "LDA against r²SCAN+rVV10": {"on_each_member's_sign": {"agree": 1, "disagree": 1}, "on_each_pair's_order": {"agree": 1, "disagree": 0}, "mean_difference": -14.5, "mean_absolute_difference_as_percent_of_the_mean_size": 61.3, "mean_absolute_difference_in_changes_between_members_as_percent_of_their_mean_size": 53.5}}}, {"quantity": "the best-oriented polar phase's energy over that of the polar phase in the film's named orientation, in meV per formula unit", "methods_and_checks": ["DFT, from structures that the learned potential PET-MAD proposed. Each semilocal functional has its own relaxations, and any other method is a single point on those of r²SCAN+rVV10. A film is a bulk cell, strained from its own composition's stress-free polar phase. This phase takes its lowest orientation on that plane in r²SCAN+rVV10, while the polar one that it's set against isn't turned. The other methods mostly keep that orientation, which needn't be their lowest. The nearest checks against measurements follow, for r²SCAN+rVV10. The tetragonal phase's energy over the monoclinic's at 0 K, against the heats of that change in hot HfO2 and ZrO2: 28% too high on 2 values (mark 30%); the change is 98% off. This missed our marks. Whether the dopants with which one lab found a high remanent polarisation (Y, La, Sr, Ba, Nd, Sm and Er) favour polar over monoclinic HfO2, at 6.25%, more than those with a low one (Al, Ga, In, Mg, Co and Ni): 42 of 42 pairs go the right way. This met our marks. The order within either group wasn't tested. Which way HfO2's phases move with more Y, Sr, Ba, Mg or Ce, against experiment: 5 of 6 go the right way. This met our marks. The wrong one is Mg's."], "members": [{"member": "-2%", "r²SCAN+rVV10": -25.2, "r²SCAN": -23.8, "PBEsol": -23.8, "LDA": -25.4, "HSE06": -28.9}, {"member": "0%", "r²SCAN+rVV10": 0.0, "r²SCAN": 0.0, "PBEsol": 0.0, "LDA": 0.0, "HSE06": 0.0}, {"member": "2%", "r²SCAN+rVV10": -14.7, "r²SCAN": -14.6, "PBEsol": -13.6, "LDA": -13.4, "HSE06": -13.5}], "agreement": {"margin": 2.0, "all methods": {"on_each_member's_sign": {"agree": 2, "disagree": 0, "too_close_to_tell": 1}, "on_each_pair's_order": {"agree": 3, "disagree": 0}}, "r²SCAN against r²SCAN+rVV10": {"on_each_member's_sign": {"agree": 2, "disagree": 0, "too_close_to_tell": 1}, "on_each_pair's_order": {"agree": 3, "disagree": 0}, "mean_difference": 0.5, "mean_absolute_difference_as_percent_of_the_mean_size": 3.8, "mean_absolute_difference_in_changes_between_members_as_percent_of_their_mean_size": 5.6}, "PBEsol against r²SCAN+rVV10": {"on_each_member's_sign": {"agree": 2, "disagree": 0, "too_close_to_tell": 1}, "on_each_pair's_order": {"agree": 3, "disagree": 0}, "mean_difference": 0.833, "mean_absolute_difference_as_percent_of_the_mean_size": 6.3, "mean_absolute_difference_in_changes_between_members_as_percent_of_their_mean_size": 5.6}, "LDA against r²SCAN+rVV10": {"on_each_member's_sign": {"agree": 2, "disagree": 0, "too_close_to_tell": 1}, "on_each_pair's_order": {"agree": 3, "disagree": 0}, "mean_difference": 0.367, "mean_absolute_difference_as_percent_of_the_mean_size": 3.8, "mean_absolute_difference_in_changes_between_members_as_percent_of_their_mean_size": 6.0}, "HSE06 against r²SCAN+rVV10": {"on_each_member's_sign": {"agree": 2, "disagree": 0, "too_close_to_tell": 1}, "on_each_pair's_order": {"agree": 3, "disagree": 0}, "mean_difference": -0.833, "mean_absolute_difference_as_percent_of_the_mean_size": 12.3, "mean_absolute_difference_in_changes_between_members_as_percent_of_their_mean_size": 19.4}}}, {"quantity": "the polar phase's gap, in eV", "methods_and_checks": ["DFT, from structures that the learned potential PET-MAD proposed. Each semilocal functional has its own relaxations, and any other method is a single point on those of r²SCAN+rVV10. A film is a bulk cell, strained from its own composition's stress-free polar phase. The gap counts a defect's level. The nearest checks against measurements follow. The HSE06 gap, against a film of Hf0.5Zr0.5O2: 6% too high on 1 value (mark 10%). This met our marks."], "members": [{"member": "-2%", "r²SCAN+rVV10": 3.77, "r²SCAN": 3.86, "PBEsol": 3.37, "LDA": 3.32, "HSE06": 4.92}, {"member": "0%", "r²SCAN+rVV10": 3.8, "r²SCAN": 3.88, "PBEsol": 3.4, "LDA": 3.36, "HSE06": 4.93}, {"member": "2%", "r²SCAN+rVV10": 3.78, "r²SCAN": 3.87, "PBEsol": 3.4, "LDA": 3.35, "HSE06": 4.91}], "agreement": {"margin": 0.03, "all methods": {"on_each_member's_sign": {"agree": 3, "disagree": 0}, "on_each_pair's_order": {"agree": 0, "disagree": 0, "too_close_to_tell": 3}}, "r²SCAN against r²SCAN+rVV10": {"on_each_member's_sign": {"agree": 3, "disagree": 0}, "on_each_pair's_order": {"agree": 0, "disagree": 0, "too_close_to_tell": 3}, "mean_difference": 0.0867, "mean_absolute_difference_as_percent_of_the_mean_size": 2.3, "mean_absolute_difference_in_changes_between_members_as_percent_of_their_mean_size": null}, "PBEsol against r²SCAN+rVV10": {"on_each_member's_sign": {"agree": 3, "disagree": 0}, "on_each_pair's_order": {"agree": 0, "disagree": 0, "too_close_to_tell": 3}, "mean_difference": -0.393, "mean_absolute_difference_as_percent_of_the_mean_size": 10.4, "mean_absolute_difference_in_changes_between_members_as_percent_of_their_mean_size": null}, "LDA against r²SCAN+rVV10": {"on_each_member's_sign": {"agree": 3, "disagree": 0}, "on_each_pair's_order": {"agree": 0, "disagree": 0, "too_close_to_tell": 3}, "mean_difference": -0.44, "mean_absolute_difference_as_percent_of_the_mean_size": 11.6, "mean_absolute_difference_in_changes_between_members_as_percent_of_their_mean_size": null}, "HSE06 against r²SCAN+rVV10": {"on_each_member's_sign": {"agree": 3, "disagree": 0}, "on_each_pair's_order": {"agree": 0, "disagree": 0, "too_close_to_tell": 3}, "mean_difference": 1.14, "mean_absolute_difference_as_percent_of_the_mean_size": 30.0, "mean_absolute_difference_in_changes_between_members_as_percent_of_their_mean_size": null}}}, {"quantity": "the barrier to uniform reversal by the tetragonal structure, in meV per formula unit", "methods_and_checks": ["DFT, from structures that the learned potential PET-MAD proposed. Each semilocal functional has its own relaxations, and any other method is a single point on those of r²SCAN+rVV10. A film is a bulk cell, strained from its own composition's stress-free polar phase. A barrier is its top over the starting state, so it leaves out the larger climb from any lower structure on the way. Barriers have no measured values. The nearest checks against measurements follow, for r²SCAN+rVV10. The steepest slope of a uniform reversal's energy against its polarisation, on the route where it's least, against the coercive fields along c of (111) HfO2 films with Ce, Y or Zr: 7.7 times as large on 5 values (mark 50%). This missed our marks. Films switch by nuclei and moving walls."], "members": [{"member": "-2%", "r²SCAN+rVV10": 45.1, "r²SCAN": 45.8, "PBEsol": 42.0, "LDA": 36.7, "HSE06": 42.1}, {"member": "0%", "r²SCAN+rVV10": 46.9, "r²SCAN": 49.8, "PBEsol": 46.4, "LDA": 41.9, "HSE06": 45.5}, {"member": "2%", "note": "No value, for a reason that its own record gives."}], "agreement": {"margin": 2.0, "all methods": {"on_each_member's_sign": {"agree": 2, "disagree": 0}, "on_each_pair's_order": {"agree": 0, "disagree": 0, "too_close_to_tell": 1}}, "r²SCAN against r²SCAN+rVV10": {"on_each_member's_sign": {"agree": 2, "disagree": 0}, "on_each_pair's_order": {"agree": 0, "disagree": 0, "too_close_to_tell": 1}, "mean_difference": 1.8, "mean_absolute_difference_as_percent_of_the_mean_size": 3.9, "mean_absolute_difference_in_changes_between_members_as_percent_of_their_mean_size": null}, "PBEsol against r²SCAN+rVV10": {"on_each_member's_sign": {"agree": 2, "disagree": 0}, "on_each_pair's_order": {"agree": 0, "disagree": 0, "too_close_to_tell": 1}, "mean_difference": -1.8, "mean_absolute_difference_as_percent_of_the_mean_size": 3.9, "mean_absolute_difference_in_changes_between_members_as_percent_of_their_mean_size": null}, "LDA against r²SCAN+rVV10": {"on_each_member's_sign": {"agree": 2, "disagree": 0}, "on_each_pair's_order": {"agree": 0, "disagree": 0, "too_close_to_tell": 1}, "mean_difference": -6.7, "mean_absolute_difference_as_percent_of_the_mean_size": 14.6, "mean_absolute_difference_in_changes_between_members_as_percent_of_their_mean_size": null}, "HSE06 against r²SCAN+rVV10": {"on_each_member's_sign": {"agree": 2, "disagree": 0}, "on_each_pair's_order": {"agree": 0, "disagree": 0, "too_close_to_tell": 1}, "mean_difference": -2.2, "mean_absolute_difference_as_percent_of_the_mean_size": 4.8, "mean_absolute_difference_in_changes_between_members_as_percent_of_their_mean_size": null}}}, {"quantity": "the barrier to uniform reversal across the cation planes, in meV per formula unit", "methods_and_checks": ["DFT, from structures that the learned potential PET-MAD proposed. Each semilocal functional has its own relaxations, and any other method is a single point on those of r²SCAN+rVV10. A film is a bulk cell, strained from its own composition's stress-free polar phase. A barrier is its top over the starting state, so it leaves out the larger climb from any lower structure on the way. Barriers have no measured values. The nearest checks against measurements follow, for r²SCAN+rVV10. The steepest slope of a uniform reversal's energy against its polarisation, on the route where it's least, against the coercive fields along c of (111) HfO2 films with Ce, Y or Zr: 7.7 times as large on 5 values (mark 50%). This missed our marks. Films switch by nuclei and moving walls."], "members": [{"member": "-2%", "r²SCAN+rVV10": 135.5, "r²SCAN": 145.8, "PBEsol": 134.6, "LDA": 133.8, "HSE06": 158.6}, {"member": "0%", "r²SCAN+rVV10": 153.9, "r²SCAN": 165.7, "PBEsol": 156.0, "LDA": 154.0, "HSE06": 184.0}, {"member": "2%", "r²SCAN+rVV10": 155.0, "r²SCAN": 172.6, "PBEsol": 156.4, "LDA": 145.7, "HSE06": 191.7}], "agreement": {"margin": 2.0, "all methods": {"on_each_member's_sign": {"agree": 3, "disagree": 0}, "on_each_pair's_order": {"agree": 2, "disagree": 1}}, "r²SCAN against r²SCAN+rVV10": {"on_each_member's_sign": {"agree": 3, "disagree": 0}, "on_each_pair's_order": {"agree": 2, "disagree": 0, "too_close_to_tell": 1}, "mean_difference": 13.2, "mean_absolute_difference_as_percent_of_the_mean_size": 8.9, "mean_absolute_difference_in_changes_between_members_as_percent_of_their_mean_size": 37.4}, "PBEsol against r²SCAN+rVV10": {"on_each_member's_sign": {"agree": 3, "disagree": 0}, "on_each_pair's_order": {"agree": 2, "disagree": 0, "too_close_to_tell": 1}, "mean_difference": 0.867, "mean_absolute_difference_as_percent_of_the_mean_size": 1.0, "mean_absolute_difference_in_changes_between_members_as_percent_of_their_mean_size": 15.4}, "LDA against r²SCAN+rVV10": {"on_each_member's_sign": {"agree": 3, "disagree": 0}, "on_each_pair's_order": {"agree": 2, "disagree": 0, "too_close_to_tell": 1}, "mean_difference": -3.63, "mean_absolute_difference_as_percent_of_the_mean_size": 2.5, "mean_absolute_difference_in_changes_between_members_as_percent_of_their_mean_size": 48.2}, "HSE06 against r²SCAN+rVV10": {"on_each_member's_sign": {"agree": 3, "disagree": 0}, "on_each_pair's_order": {"agree": 2, "disagree": 0, "too_close_to_tell": 1}, "mean_difference": 30.0, "mean_absolute_difference_as_percent_of_the_mean_size": 20.2, "mean_absolute_difference_in_changes_between_members_as_percent_of_their_mean_size": 69.7}}}, {"quantity": "the barrier on the lowest free path found, in meV per formula unit", "methods_and_checks": ["DFT, from structures that the learned potential PET-MAD proposed. Each semilocal functional has its own relaxations, and any other method is a single point on those of r²SCAN+rVV10. A film is a bulk cell, strained from its own composition's stress-free polar phase. A barrier is its top over the starting state, so it leaves out the larger climb from any lower structure on the way. On a free path the rows of atoms needn't reverse in step, so its barrier depends on the cell's size. The main method is r²SCAN+rVV10. The other methods have only the saddle that is highest in the main one. Barriers have no measured values. The nearest checks against measurements follow, for r²SCAN+rVV10. The steepest slope of a uniform reversal's energy against its polarisation, on the route where it's least, against the coercive fields along c of (111) HfO2 films with Ce, Y or Zr: 7.7 times as large on 5 values (mark 50%). This missed our marks. Films switch by nuclei and moving walls."], "members": [{"member": "-2%", "note": "Its own record lists a doubt. In PET-MAD the free path passes through a structure 34 meV per formula unit below both polar states. The barrier that is given counts from the start, and the climb out of that structure is larger.", "r²SCAN+rVV10": 29.2, "r²SCAN": 28.4, "PBEsol": 27.2, "LDA": 30.9, "HSE06": 30.9}, {"member": "0%", "note": "Its own record lists a doubt. In PET-MAD the free path passes through a structure 40 meV per formula unit below both polar states. The barrier that is given counts from the start, and the climb out of that structure is larger.", "r²SCAN+rVV10": 33.5, "r²SCAN": 33.0, "PBEsol": 30.6, "LDA": 33.5, "HSE06": 34.7}, {"member": "2%", "note": "Its own record lists a doubt. In PET-MAD the free path passes through a structure 62 meV per formula unit below both polar states. The barrier that is given counts from the start, and the climb out of that structure is larger. The structure found as the free path's top lies no higher than an end of its path in HSE06 (4.5 meV per formula unit), so it's no top there, and isn't given as a barrier.", "r²SCAN+rVV10": 12.7, "r²SCAN": 6.9, "PBEsol": 10.6, "LDA": 17.1}], "agreement": {"margin": 2.0, "all methods": {"on_each_member's_sign": {"agree": 3, "disagree": 0}, "on_each_pair's_order": {"agree": 3, "disagree": 0}}, "r²SCAN against r²SCAN+rVV10": {"on_each_member's_sign": {"agree": 3, "disagree": 0}, "on_each_pair's_order": {"agree": 3, "disagree": 0}, "mean_difference": -2.37, "mean_absolute_difference_as_percent_of_the_mean_size": 9.4, "mean_absolute_difference_in_changes_between_members_as_percent_of_their_mean_size": 25.5}, "PBEsol against r²SCAN+rVV10": {"on_each_member's_sign": {"agree": 3, "disagree": 0}, "on_each_pair's_order": {"agree": 3, "disagree": 0}, "mean_difference": -2.33, "mean_absolute_difference_as_percent_of_the_mean_size": 9.3, "mean_absolute_difference_in_changes_between_members_as_percent_of_their_mean_size": 4.3}, "LDA against r²SCAN+rVV10": {"on_each_member's_sign": {"agree": 3, "disagree": 0}, "on_each_pair's_order": {"agree": 3, "disagree": 0}, "mean_difference": 2.03, "mean_absolute_difference_as_percent_of_the_mean_size": 8.1, "mean_absolute_difference_in_changes_between_members_as_percent_of_their_mean_size": 21.2}, "HSE06 against r²SCAN+rVV10": {"on_each_member's_sign": {"agree": 2, "disagree": 0}, "on_each_pair's_order": {"agree": 1, "disagree": 0}, "mean_difference": 1.45, "mean_absolute_difference_as_percent_of_the_mean_size": 4.6, "mean_absolute_difference_in_changes_between_members_as_percent_of_their_mean_size": 11.6}}}, {"quantity": "the polarisation that reverses by the tetragonal structure, in μC/cm²", "methods_and_checks": ["DFT, from structures that the learned potential PET-MAD proposed. Each semilocal functional has its own relaxations, and any other method is a single point on those of r²SCAN+rVV10. A film is a bulk cell, strained from its own composition's stress-free polar phase. The nearest checks against measurements follow, for r²SCAN+rVV10. The polarisation by the tetragonal route, against spontaneous ones inferred from Y-doped HfO2 films: 12% off on 3 values (mark 20%). This met our marks. That polarisation, against √3 times the remanent one of (111) HfO2 films with Ce, Y or Zr: 2.1 times as large on 5 values (mark 20%); the changes are 46% off; 2 of 2 go the right way. This missed our marks. A remanent value counts only the part of a film that is polar and switches."], "members": [{"member": "-2%", "r²SCAN+rVV10": 55.0, "r²SCAN": 53.7, "PBEsol": 55.4, "LDA": 56.4}, {"member": "0%", "r²SCAN+rVV10": 49.4, "r²SCAN": 47.7, "PBEsol": 50.0, "LDA": 51.9}, {"member": "2%", "r²SCAN+rVV10": 42.6, "r²SCAN": 40.1, "PBEsol": 43.4, "LDA": 46.7}], "agreement": {"margin": 0.3, "all methods": {"on_each_member's_sign": {"agree": 3, "disagree": 0}, "on_each_pair's_order": {"agree": 3, "disagree": 0}}, "r²SCAN against r²SCAN+rVV10": {"on_each_member's_sign": {"agree": 3, "disagree": 0}, "on_each_pair's_order": {"agree": 3, "disagree": 0}, "mean_difference": -1.83, "mean_absolute_difference_as_percent_of_the_mean_size": 3.7, "mean_absolute_difference_in_changes_between_members_as_percent_of_their_mean_size": 9.7}, "PBEsol against r²SCAN+rVV10": {"on_each_member's_sign": {"agree": 3, "disagree": 0}, "on_each_pair's_order": {"agree": 3, "disagree": 0}, "mean_difference": 0.6, "mean_absolute_difference_as_percent_of_the_mean_size": 1.2, "mean_absolute_difference_in_changes_between_members_as_percent_of_their_mean_size": 3.2}, "LDA against r²SCAN+rVV10": {"on_each_member's_sign": {"agree": 3, "disagree": 0}, "on_each_pair's_order": {"agree": 3, "disagree": 0}, "mean_difference": 2.67, "mean_absolute_difference_as_percent_of_the_mean_size": 5.4, "mean_absolute_difference_in_changes_between_members_as_percent_of_their_mean_size": 21.8}}}, {"quantity": "the polarisation that reverses across the cation planes, in μC/cm²", "methods_and_checks": ["DFT, from structures that the learned potential PET-MAD proposed. Each semilocal functional has its own relaxations, and any other method is a single point on those of r²SCAN+rVV10. A film is a bulk cell, strained from its own composition's stress-free polar phase. The nearest checks against measurements follow, for r²SCAN+rVV10. The polarisation by the tetragonal route, against spontaneous ones inferred from Y-doped HfO2 films: 12% off on 3 values (mark 20%). This met our marks. That polarisation, against √3 times the remanent one of (111) HfO2 films with Ce, Y or Zr: 2.1 times as large on 5 values (mark 20%); the changes are 46% off; 2 of 2 go the right way. This missed our marks. A remanent value counts only the part of a film that is polar and switches."], "members": [{"member": "-2%", "r²SCAN+rVV10": 65.7, "r²SCAN": 66.5, "PBEsol": 65.8, "LDA": 66.7}, {"member": "0%", "r²SCAN+rVV10": 66.6, "r²SCAN": 67.7, "PBEsol": 66.4, "LDA": 66.4}, {"member": "2%", "r²SCAN+rVV10": 68.8, "r²SCAN": 70.8, "PBEsol": 68.4, "LDA": 67.0}], "agreement": {"margin": 0.3, "all methods": {"on_each_member's_sign": {"agree": 3, "disagree": 0}, "on_each_pair's_order": {"agree": 1, "disagree": 0, "too_close_to_tell": 2}}, "r²SCAN against r²SCAN+rVV10": {"on_each_member's_sign": {"agree": 3, "disagree": 0}, "on_each_pair's_order": {"agree": 3, "disagree": 0}, "mean_difference": 1.3, "mean_absolute_difference_as_percent_of_the_mean_size": 1.9, "mean_absolute_difference_in_changes_between_members_as_percent_of_their_mean_size": 38.7}, "PBEsol against r²SCAN+rVV10": {"on_each_member's_sign": {"agree": 3, "disagree": 0}, "on_each_pair's_order": {"agree": 3, "disagree": 0}, "mean_difference": -0.167, "mean_absolute_difference_as_percent_of_the_mean_size": 0.3, "mean_absolute_difference_in_changes_between_members_as_percent_of_their_mean_size": 16.1}, "LDA against r²SCAN+rVV10": {"on_each_member's_sign": {"agree": 3, "disagree": 0}, "on_each_pair's_order": {"agree": 1, "disagree": 0, "too_close_to_tell": 2}, "mean_difference": -0.333, "mean_absolute_difference_as_percent_of_the_mean_size": 1.5, "mean_absolute_difference_in_changes_between_members_as_percent_of_their_mean_size": 90.3}}}]}